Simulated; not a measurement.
{"formula": "Ta4Fe2N", "space_group": "Fd-3m", "property": "phonon spectrum", "method": {"name": "harmonic phonons by finite displacements in r²SCAN", "program": "The DFT code for the forces and phonopy 4.13 for the interpolation, with our own scripts for the force constants and sums", "known_error": "In our tests on crystals that r²SCAN makes magnetic metals, the highest optical frequency at Γ, without any longitudinal shift, was typically 4% from the measured one and at worst 19% (12 crystals), but it gave a stable ferromagnet (hcp Co) a large imaginary mode in two programs."}, "notes": ["The force constants are from frozen waves at 3 distinct wavevectors, on a superlattice that is at least 16 Å across.", "The electrons are smeared by 0.15 eV, which weakens any anomaly that comes from the Fermi surface.", "The sums over the modes are given whether or not the crystal survives to each temperature, and leave out anharmonicity, thermal expansion, the electrons' part and the spins' part.", "The k-points can move a metal's low modes far: in our tests a denser mesh raised one by half in one metal, and made a large imaginary one real in another.", "An instability that the Fermi surface causes between the calculated wavevectors could be missed, as could a weak one to a uniform strain.", "The Debye temperature is that of a Debye spectrum with the same mean frequency, and can lie far from the usual one, which rests on the sound waves.", "The dispersion's lines are in the reciprocal axes of the conventional cell, and run from Γ up to the wave that doubles the primitive cell. A point with * is interpolated, which is least sure for the lowest branches, and can make a real mode imaginary.", "The values leave out spin–orbit coupling.", "The remaining notes are on the crystal's structure and ground state.", "r²SCAN can give a metal moments that are too large, or that the real one lacks, and can choose the wrong order."], "values": {"has_imaginary_modes": false, "highest_frequency_cm-1": 585, "optical_frequencies_at_gamma_cm-1": [85, 85, 106, 106, 106, 114, 114, 114, 119, 119, 123, 123, 123, 124, 124, 124, 135, 135, 137, 137, 137, 137, 137, 137, 138, 138, 138, 142, 142, 142, 143, 143, 143, 154, 160, 163, 171, 171, 171, 176, 176, 176, 198, 198, 198, 213, 213, 213, 221, 221, 221, 231, 231, 231, 233, 233, 251, 251, 251, 255, 257, 260, 260, 260, 263, 263, 274, 274, 274, 534, 534, 534, 540, 540, 540, 571, 571, 571, 579, 585, 585], "frequencies_at_zone_boundary_cm-1": {"L": [67, 67, 72, 72, 100, 100, 102, 102, 109, 109, 115, 115, 116, 117, 119, 121, 121, 124, 124, 124, 130, 136, 136, 138, 138, 138, 140, 142, 142, 146, 146, 148, 148, 148, 148, 149, 153, 158, 161, 167, 167, 173, 173, 173, 175, 199, 206, 206, 207, 211, 211, 215, 215, 226, 228, 232, 232, 246, 246, 246, 248, 248, 252, 253, 253, 258, 263, 263, 266, 272, 273, 273, 535, 538, 538, 555, 555, 558, 559, 559, 561, 575, 580, 580], "X": [72, 72, 78, 78, 98, 98, 104, 104, 104, 104, 108, 108, 114, 114, 125, 125, 130, 130, 133, 133, 134, 134, 135, 135, 138, 138, 138, 138, 140, 140, 146, 146, 154, 154, 158, 158, 159, 159, 159, 159, 161, 161, 175, 175, 178, 178, 211, 211, 214, 214, 215, 215, 215, 215, 232, 232, 240, 240, 248, 248, 250, 250, 252, 252, 253, 253, 258, 258, 268, 268, 270, 270, 537, 537, 552, 552, 559, 559, 560, 560, 561, 561, 578, 578]}, "dispersion_cm-1": {"(ζ, 0, 0)": {"ζ = 0": [0, 0, 0, 85, 85, 106, 106, 106, 114, 114, 114, 119, 119, 123, 123, 123, 124, 124, 124, 135, 135, 137, 137, 137, 137, 137, 137, 138, 138, 138, 142, 142, 142, 143, 143, 143, 154, 160, 163, 171, 171, 171, 176, 176, 176, 198, 198, 198, 213, 213, 213, 221, 221, 221, 231, 231, 231, 233, 233, 251, 251, 251, 255, 257, 260, 260, 260, 263, 263, 274, 274, 274, 534, 534, 534, 540, 540, 540, 571, 571, 571, 579, 585, 585], "ζ = 1/2*": [41, 41, 74, 89, 91, 95, 95, 107, 109, 109, 110, 115, 116, 116, 119, 123, 125, 129, 129, 133, 133, 136, 136, 136, 138, 139, 139, 140, 141, 141, 144, 144, 144, 150, 150, 150, 157, 161, 161, 167, 167, 169, 172, 175, 175, 193, 205, 205, 209, 213, 213, 218, 218, 220, 232, 232, 235, 235, 238, 247, 251, 251, 254, 258, 258, 259, 259, 261, 262, 272, 272, 273, 537, 537, 542, 543, 543, 546, 567, 567, 574, 575, 577, 582], "ζ = 1": [72, 72, 78, 78, 98, 98, 104, 104, 104, 104, 108, 108, 114, 114, 125, 125, 130, 130, 133, 133, 134, 134, 135, 135, 138, 138, 138, 138, 140, 140, 146, 146, 154, 154, 158, 158, 159, 159, 159, 159, 161, 161, 175, 175, 178, 178, 211, 211, 214, 214, 215, 215, 215, 215, 232, 232, 240, 240, 248, 248, 250, 250, 252, 252, 253, 253, 258, 258, 268, 268, 270, 270, 537, 537, 552, 552, 559, 559, 560, 560, 561, 561, 578, 578]}, "(ζ, ζ, 0)": {"ζ = 0": [0, 0, 0, 85, 85, 106, 106, 106, 114, 114, 114, 119, 119, 123, 123, 123, 124, 124, 124, 135, 135, 137, 137, 137, 137, 137, 137, 138, 138, 138, 142, 142, 142, 143, 143, 143, 154, 160, 163, 171, 171, 171, 176, 176, 176, 198, 198, 198, 213, 213, 213, 221, 221, 221, 231, 231, 231, 233, 233, 251, 251, 251, 255, 257, 260, 260, 260, 263, 263, 274, 274, 274, 534, 534, 534, 540, 540, 540, 571, 571, 571, 579, 585, 585], "ζ = 1/2*": [57, 61, 87, 87, 89, 93, 99, 100, 105, 108, 113, 116, 117, 117, 118, 122, 123, 123, 127, 130, 133, 135, 135, 140, 141, 141, 141, 142, 142, 142, 142, 144, 147, 148, 152, 153, 154, 158, 159, 165, 167, 171, 171, 174, 175, 195, 206, 207, 208, 212, 213, 214, 217, 222, 229, 231, 236, 240, 244, 246, 249, 251, 252, 253, 256, 258, 259, 263, 265, 272, 272, 272, 537, 541, 543, 543, 547, 558, 558, 568, 570, 574, 576, 579], "ζ = 1": [72, 72, 78, 78, 98, 98, 104, 104, 104, 104, 108, 108, 114, 114, 125, 125, 130, 130, 133, 133, 134, 134, 135, 135, 138, 138, 138, 138, 140, 140, 146, 146, 154, 154, 158, 158, 159, 159, 159, 159, 161, 161, 175, 175, 178, 178, 211, 211, 214, 214, 215, 215, 215, 215, 232, 232, 240, 240, 248, 248, 250, 250, 252, 252, 253, 253, 258, 258, 268, 268, 270, 270, 537, 537, 552, 552, 559, 559, 560, 560, 561, 561, 578, 578]}, "(ζ, ζ, ζ)": {"ζ = 0": [0, 0, 0, 85, 85, 106, 106, 106, 114, 114, 114, 119, 119, 123, 123, 123, 124, 124, 124, 135, 135, 137, 137, 137, 137, 137, 137, 138, 138, 138, 142, 142, 142, 143, 143, 143, 154, 160, 163, 171, 171, 171, 176, 176, 176, 198, 198, 198, 213, 213, 213, 221, 221, 221, 231, 231, 231, 233, 233, 251, 251, 251, 255, 257, 260, 260, 260, 263, 263, 274, 274, 274, 534, 534, 534, 540, 540, 540, 571, 571, 571, 579, 585, 585], "ζ = 1/4*": [37, 37, 64, 87, 87, 98, 98, 108, 108, 110, 111, 118, 118, 119, 120, 120, 121, 126, 126, 134, 134, 135, 137, 137, 137, 139, 139, 139, 143, 143, 144, 145, 145, 145, 147, 147, 156, 157, 162, 169, 169, 170, 174, 174, 176, 198, 202, 202, 210, 213, 213, 217, 217, 223, 229, 232, 232, 238, 238, 248, 250, 250, 255, 258, 258, 259, 261, 263, 263, 273, 273, 273, 535, 538, 538, 542, 542, 546, 569, 569, 569, 577, 582, 582], "ζ = 1/2": [67, 67, 72, 72, 100, 100, 102, 102, 109, 109, 115, 115, 116, 117, 119, 121, 121, 124, 124, 124, 130, 136, 136, 138, 138, 138, 140, 142, 142, 146, 146, 148, 148, 148, 148, 149, 153, 158, 161, 167, 167, 173, 173, 173, 175, 199, 206, 206, 207, 211, 211, 215, 215, 226, 228, 232, 232, 246, 246, 246, 248, 248, 252, 253, 253, 258, 263, 263, 266, 272, 273, 273, 535, 538, 538, 555, 555, 558, 559, 559, 561, 575, 580, 580]}}, "density_of_states": {"bin_width_cm-1": 40, "percent_of_modes": [0, 3, 14, 28, 9, 14, 17, 0, 0, 0, 0, 0, 0, 8, 7]}, "mean_frequency_cm-1": 226, "mean_frequency_by_element_cm-1": {"Ta": 145, "Fe": 227, "N": 549}, "debye_temperature_of_the_mean_frequency_K": 434, "widest_gap_cm-1": 260, "branch_groups": [{"branches": 72, "range_cm-1": [0, 274], "kinetic_energy_percent": {"Ta": 66, "Fe": 33}}, {"branches": 12, "range_cm-1": [534, 585], "kinetic_energy_percent": {"N": 98}}], "zero_point_energy_meV_per_atom": 42.1, "vibrational_free_energy_meV_per_atom": {"50 K": 42, "100 K": 39, "200 K": 24, "298 K": -1, "600 K": -118, "1000 K": -332}, "vibrational_entropy_J_per_K_mol_atoms": {"50 K": 2.0, "100 K": 8.5, "200 K": 20.1, "298 K": 28.5, "600 K": 44.8, "1000 K": 57.3}, "isochoric_heat_capacity_J_per_K_mol_atoms": {"50 K": 5.3, "100 K": 13.4, "200 K": 19.8, "298 K": 22.1, "600 K": 24.1, "1000 K": 24.6}, "isochoric_specific_heat_at_298_K_J_per_g_K": 0.182, "mean_on_site_force_constant_N_per_m": {"Ta": 254, "Fe": 176, "N": 252}, "rms_displacement_along_one_axis_at_298_K_Å": {"Ta": 0.053, "Fe": 0.062, "N": 0.059}, "rms_displacement_along_one_axis_at_0_K_Å": {"Ta": 0.027, "Fe": 0.038, "N": 0.048}}, "structure": {"origin_choice": 2, "cell": {"a": 11.626}, "sites": [["Ta", "16c", 0, 0, 0], ["Ta", "48f", 0.439, 0.125, 0.125], ["Fe", "32e", 0.2071, 0.2071, 0.2071], ["N", "16d", 0.5, 0.5, 0.5]], "relaxed_in": "r²SCAN", "starting_structure": "a calculated one from the Materials Project"}, "ground_state": {"method": "r²SCAN", "program": "dft", "energy_above_hull_meV_per_atom": 0, "magnetic_order": "ferromagnetic"}, "notes_on_the_results": {"notes": ["The zone's boundary is listed only where a wave doubles the cell. The softest mode there has 93% of its kinetic energy on Ta, and moves the atoms mostly across the wavevector. Ta moves furthest.", "The forces are those of its calculated ferromagnetic order at 0 K."]}, "run_times": {"this_property": ["r²SCAN single point, 26 runs (spin-polarised): from 23 s (28 atoms, 6×6×6 k-mesh) to 9.1 min (56 atoms, 108 k-points) on 16 vCPUs (AMD EPYC), summing to 2.6 h.", "phonopy, phonon spectrum and thermal properties from given force constants (28 atoms): 2 s on 4 vCPUs (AMD EPYC).", "phonopy, phonon density of states from given force constants (28 atoms): 2 s on 4 vCPUs (AMD EPYC).", "phonopy, phonon dispersion from given force constants (28 atoms): 2 s on 4 vCPUs (AMD EPYC).", "Together these used 42 vCPU-hours."]}}